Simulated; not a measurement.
{"material": "BaGeO₃/Sr₀.₅Ca₀.₅Hf₀.₅Sn₀.₅O₃ on BaGeO₃(001)", "family": "junctions of perovskite oxides", "design": {"substrate": "BaGeO3", "face": "001", "first": "BaGeO3", "second": "Sr0.5Ca0.5Hf0.5Sn0.5O3"}, "method": "PAW at 520 eV. Each layer is relaxed in r²SCAN as a strained bulk crystal. Its band edges are those of a dielectric-dependent hybrid, which is PBE0 with its share of exact exchange set once to the inverse of the layer's electronic permittivity in r²SCAN. r²SCAN adds the shifts from a finer k-mesh and from spin–orbit coupling. The potentials at the atoms of an r²SCAN superlattice line up the two layers, whose middles are held while the interfaces relax, and the barriers are the mean of its two interfaces'.", "check_against_measurements": {"summary": "The barrier for holes was compared with five measured junctions (Schafranek et al., 2011; Treske et al., 2015; Baniecki et al., 2017; Kim et al., 2019; Hoffmann et al., 2026), which are too few for a verdict. Two of the five are photoemission values that their authors think 0.3 and 0.4 eV too small, and two more junctions were left out since laboratories disagree. Its mean error was 0.58 eV in a value, more than the measured values' mean size of 0.34 eV, and 0.43 eV in a change between two junctions, which beats predicting no change (0.73 eV) only through one of the five. Two barriers calculated as 1.1 eV were measured as 0.16 and 0.30 eV, and one calculated as −0.54 eV as 0.15 eV. HSE06, which hadn't been chosen beforehand, did better on the same five, with 0.37 eV in a value and 0.16 eV in a change. The barrier for electrons did worse than predicting no change, with a mean error of 1.2 eV on six junctions, whose values were derived from valence offsets and gaps, or from tunnelling fits that their authors call underestimates (Kim et al., 2017 and 2019; Cho et al., 2021). Alloys and the gaps are unchecked.", "properties": {"barrier for holes": {"bar": "missed, with too few cases, an error in a change of 0.43 eV, against a bar of 0.35 and 0.73 for predicting no change, and an error in a value of 0.58 eV, against a bar of 0.17", "least_change_taken_as_resolved": "0.75 eV"}}, "failed": {"barrier for electrons": "an error in a change of 0.83 eV, against a bar of 0.13 and 0.27 for predicting no change"}}, "no_result": "A layer has next to no gap in r²SCAN, so it has no permittivity to set the hybrid by.", "run_times": ["r²SCAN relaxation of a strained layer in the DFT code, 4 runs (20 atoms): 23 to 73 s each on 16 vCPUs (AMD EPYC, Intel Xeon).", "r²SCAN bands and permittivity of a strained layer in the DFT code, with no result: 7 s on 16 vCPUs (AMD EPYC).", "r²SCAN bands and permittivity of a strained layer in the DFT code (20 atoms): 119 s on 16 vCPUs (AMD EPYC).", "r²SCAN relaxation of the superlattice (120 atoms): 502 s on 16 vCPUs (AMD EPYC)."]}